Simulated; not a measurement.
{"formula": "CsNa2BO3", "space_group": "Pmmn", "property": "infrared spectrum", "method": {"name": "r²SCAN, from the harmonic vibrations at Γ and the Born charges", "program": "dft", "known_error": "In our tests of r²SCAN on 200 measured infrared and Raman lines of 41 crystals, half of the frequencies were within 1.6% and nine in ten within 7%, soft ones worst, but no intensity was compared with a measurement."}, "notes": ["By symmetry, the optical modes are 7Ag + 2B1g + 6B2g + 6B3g, seen in Raman spectra alone; 6B1u + 5B2u + 5B3u, seen in infrared spectra alone; and 2Au, seen in neither.", "Only a few kinds of bond are examined in naming a mode's motion, so it may also stretch others.", "The lines are at their harmonic, transverse frequencies. Stability away from Γ wasn't calculated. Intensities are areas, averaged over directions and for a mole of the formula as it's written. A relative one has the largest as 100, and is null where symmetry forbids the line. Brackets give the direction of the field that is absorbed. Only the main shares of the kinetic energy are given.", "The remaining notes are on the crystal's structure and ground state.", "The gap in r²SCAN is typically 20 to 30% too narrow, by our tests."], "caution": "Some of these results are doubtful; see the notes after them.", "values": {"infrared_active_lines": 16, "strongest_line_cm-1": 1134, "its_intensity_km_per_mol": 1110, "total_intensity_km_per_mol": 3207, "highest_polar_longitudinal_frequency_cm-1": 1301, "lines": [{"frequency_cm-1": 64, "symmetry": "B2g", "relative_intensity": null, "raman_active": true, "kinetic_energy": "Cs 89%"}, {"frequency_cm-1": 69, "symmetry": "Ag", "relative_intensity": null, "raman_active": true, "kinetic_energy": "Cs 94%"}, {"frequency_cm-1": 72, "symmetry": "B3g", "relative_intensity": null, "raman_active": true, "kinetic_energy": "Cs 94%"}, {"frequency_cm-1": 107, "symmetry": "B2u (∥ b)", "relative_intensity": 2, "raman_active": false, "kinetic_energy": "Cs 44%, Na 31%, O 22%"}, {"frequency_cm-1": 112, "symmetry": "B3u (∥ a)", "relative_intensity": 1, "raman_active": false, "kinetic_energy": "Cs 40%, Na 32%, O 23%"}, {"frequency_cm-1": 116, "symmetry": "B1u (∥ c)", "relative_intensity": 5, "raman_active": false, "kinetic_energy": "Cs 43%, O 36%"}, {"frequency_cm-1": 130, "symmetry": "Au", "relative_intensity": null, "raman_active": false, "kinetic_energy": "Na 54%, O 46%"}, {"frequency_cm-1": 139, "symmetry": "B3g", "relative_intensity": null, "raman_active": true, "kinetic_energy": "Na 63%, O 32%"}, {"frequency_cm-1": 142, "symmetry": "Ag", "relative_intensity": null, "raman_active": true, "kinetic_energy": "O 61%, Na 22%", "motion": "shifts BO₃ groups"}, {"frequency_cm-1": 153, "symmetry": "B2g", "relative_intensity": null, "raman_active": true, "kinetic_energy": "O 67%, Na 17%", "motion": "shifts BO₃ groups"}, {"frequency_cm-1": 171, "symmetry": "Au", "relative_intensity": null, "raman_active": false, "kinetic_energy": "O 54%, Na 46%"}, {"frequency_cm-1": 178, "symmetry": "B2u (∥ b)", "relative_intensity": 0, "raman_active": false, "kinetic_energy": "O 73%, Na 27%", "motion": "turns BO₃ groups"}, {"frequency_cm-1": 194, "symmetry": "B1g", "relative_intensity": null, "raman_active": true, "kinetic_energy": "Na 97%"}, {"frequency_cm-1": 199, "symmetry": "B2g", "relative_intensity": null, "raman_active": true, "kinetic_energy": "O 90%", "motion": "turns BO₃ groups"}, {"frequency_cm-1": 200, "symmetry": "B3u (∥ a)", "relative_intensity": 10, "raman_active": false, "kinetic_energy": "O 90%", "motion": "turns BO₃ groups"}, {"frequency_cm-1": 202, "symmetry": "B3g", "relative_intensity": null, "raman_active": true, "kinetic_energy": "Na 70%, O 29%"}, {"frequency_cm-1": 202, "symmetry": "B2u (∥ b)", "relative_intensity": 2, "raman_active": false, "kinetic_energy": "Na 73%, O 26%"}, {"frequency_cm-1": 208, "symmetry": "B3g", "relative_intensity": null, "raman_active": true, "kinetic_energy": "Na 63%, O 34%"}, {"frequency_cm-1": 218, "symmetry": "B3u (∥ a)", "relative_intensity": 19, "raman_active": false, "kinetic_energy": "O 49%, Na 45%"}, {"frequency_cm-1": 222, "symmetry": "B1g", "relative_intensity": null, "raman_active": true, "kinetic_energy": "O 97%", "motion": "turns BO₃ groups"}, {"frequency_cm-1": 226, "symmetry": "B2u (∥ b)", "relative_intensity": 24, "raman_active": false, "kinetic_energy": "Na 49%, O 44%"}, {"frequency_cm-1": 230, "symmetry": "B2g", "relative_intensity": null, "raman_active": true, "kinetic_energy": "Na 78%, O 18%"}, {"frequency_cm-1": 238, "symmetry": "Ag", "relative_intensity": null, "raman_active": true, "kinetic_energy": "Na 75%, O 21%"}, {"frequency_cm-1": 241, "symmetry": "Ag", "relative_intensity": null, "raman_active": true, "kinetic_energy": "Na 98%"}, {"frequency_cm-1": 249, "symmetry": "B1u (∥ c)", "relative_intensity": 26, "raman_active": false, "kinetic_energy": "Na 68%, O 27%"}, {"frequency_cm-1": 254, "symmetry": "B3g", "relative_intensity": null, "raman_active": true, "kinetic_energy": "O 86%", "motion": "shifts BO₃ groups"}, {"frequency_cm-1": 272, "symmetry": "B1u (∥ c)", "relative_intensity": 1, "raman_active": false, "kinetic_energy": "Na 99%"}, {"frequency_cm-1": 551, "symmetry": "B3u (∥ a)", "relative_intensity": 2, "raman_active": false, "kinetic_energy": "O 92%", "motion": "bends BO₃ groups"}, {"frequency_cm-1": 555, "symmetry": "B2g", "relative_intensity": null, "raman_active": true, "kinetic_energy": "O 92%", "motion": "bends BO₃ groups"}, {"frequency_cm-1": 590, "symmetry": "Ag", "relative_intensity": null, "raman_active": true, "kinetic_energy": "O 92%", "motion": "bends BO₃ groups"}, {"frequency_cm-1": 594, "symmetry": "B1u (∥ c)", "relative_intensity": 1, "raman_active": false, "kinetic_energy": "O 91%", "motion": "bends BO₃ groups"}, {"frequency_cm-1": 792, "symmetry": "B2u (∥ b)", "relative_intensity": 9, "raman_active": false, "kinetic_energy": "B 85%", "motion": "bends BO₃ groups"}, {"frequency_cm-1": 793, "symmetry": "B3g", "relative_intensity": null, "raman_active": true, "kinetic_energy": "B 84%, O 16%", "motion": "bends BO₃ groups"}, {"frequency_cm-1": 886, "symmetry": "Ag", "relative_intensity": null, "raman_active": true, "kinetic_energy": "O 100%", "motion": "stretches B–O symmetrically"}, {"frequency_cm-1": 888, "symmetry": "B1u (∥ c)", "relative_intensity": 0, "raman_active": false, "kinetic_energy": "O 100%", "motion": "stretches B–O symmetrically"}, {"frequency_cm-1": 1134, "symmetry": "B3u (∥ a)", "relative_intensity": 100, "raman_active": false, "kinetic_energy": "B 75%, O 25%", "motion": "stretches B–O antisymmetrically"}, {"frequency_cm-1": 1163, "symmetry": "B2g", "relative_intensity": null, "raman_active": true, "kinetic_energy": "B 74%, O 26%", "motion": "stretches B–O antisymmetrically"}, {"frequency_cm-1": 1230, "symmetry": "B1u (∥ c)", "relative_intensity": 85, "raman_active": false, "kinetic_energy": "B 74%, O 26%", "motion": "stretches B–O antisymmetrically"}, {"frequency_cm-1": 1233, "symmetry": "Ag", "relative_intensity": null, "raman_active": true, "kinetic_energy": "B 75%, O 25%", "motion": "stretches B–O antisymmetrically"}]}, "structure": {"origin_choice": 2, "cell": {"a": 5.791, "b": 6.227, "c": 5.576}, "sites": [["Cs", "2a", 0.25, 0.25, 0.13], ["Na", "4e", 0.25, 0.5184, 0.6398], ["B", "2b", 0.25, 0.75, 0.2194], ["O", "2b", 0.25, 0.75, 0.9719], ["O", "4f", 0.544, 0.25, 0.6497]], "relaxed_in": "r²SCAN", "starting_structure": "a measured one from the Crystallography Open Database"}, "ground_state": {"method": "r²SCAN", "program": "dft", "energy_above_hull_meV_per_atom": 0, "magnetic_order": "none"}, "notes_on_the_results": {"notes": ["The second strongest line, at 1230 cm⁻¹, is 85% as strong as the strongest, so a small error could make them change places.", "The Born charges, as means over directions and each element's atoms, are 1.33 for Cs, 1.08 for Na, 1.75 for B and −1.75 for O. A line's dipole needn't follow from the mean Born charges, since their principal values run from 0.43 to 2.49 for B and from −2.48 to −1.23 for O."]}, "run_times": {"this_property": ["r²SCAN DFPT Γ-point phonons, permittivity and Born charges with their ground state (14 atoms, 54 k-points, further k-points of its own for the field's response): 16 s on 16 vCPUs (AMD EPYC)."]}}